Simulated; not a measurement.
{"formula": "Ba8ZnSn2", "space_group": "C2/m", "property": "orbital make-up of the electronic states", "method": {"name": "r²SCAN, with Löwdin's projections of the states", "program": "our DFT code", "known_error": "In our tests on 61 crystals, our DFT code and VASP agreed within 0.05 eV on a centre and 1 point on a share nine times in ten, but another choice of orbitals often changes a share by 10 to 60% of itself, and typically moves a centre by 0.1 eV, or by 0.3 for an early metal's d and 0.7 for a metal's p."}, "notes": ["Our DFT code projects the states on free atoms' orbitals, made orthogonal by Löwdin's method, and our own script averages over energy, so counts and shares are approximate.", "A shell's centre is the mean energy of the middle 80% of its filled states, over all its element's atoms, and its marks are the means around their 10% and 90% points. Its count includes its share of the bonds, so a formally empty shell has one too.", "In our tests against measurement (in arXiv:1505.05245 and arXiv:2007.11150), r²SCAN put the d states of Zn and Cd 1.6 to 3.2 eV too high.", "Energies are from the Fermi level, and states are counted down to −17 eV. A shell may have gaps between its marks, so its centre is a mean and needn't be a level. Weight in a distant band can pull a mark far out, and the centre too.", "Densities of states are of both spins, and are converged to about 5%, except beside narrow peaks and in dips. Those at the Fermi level are averaged over about 0.1 eV, so beside a steep edge they take in its tail.", "The rest of the states lies in shells that aren't named, such as most elements' outer s, or in no orbital, as between the atoms. Most metals' empty p shells aren't projected on, so their neighbours' counts and shares take in part of that weight.", "The empty d shell of Ba is projected on for the shares, and not for the counts.", "The d shell of Ba is wide enough to take in part of the neighbours' states, so its weight at the Fermi level can be too high.", "These states are calculated without spin–orbit coupling, which would split Ba 5p and Sn 5p.", "The remaining notes are on the crystal's structure and ground state.", "r²SCAN can give a metal moments that are too large, or that the real one lacks, and can choose the wrong order."], "structure": {"cell": {"a": 21.744, "b": 5.883, "c": 8.126, "beta": 103.39}, "sites": [["Ba", "4i", 0.0918, 0, 0.4415], ["Ba", "4i", 0.1589, 0, 0.9581], ["Ba", "4i", 0.2898, 0, 0.6934], ["Ba", "4i", 0.4684, 0, 0.2041], ["Zn", "2a", 0, 0, 0], ["Sn", "4i", 0.3076, 0, 0.2753]], "relaxed_in": "r²SCAN", "starting_structure": "a calculated one from the Alexandria database"}, "values": {"filled_shells": {"Ba 5p": {"electrons_per_atom": 6.0, "centre_eV": -14.61, "lower_mark_eV": -14.9, "upper_mark_eV": -14.3}, "Zn 3d": {"electrons_per_atom": 10.0, "centre_eV": -7.03, "lower_mark_eV": -7.1, "upper_mark_eV": -7.0}, "Sn 5s": {"electrons_per_atom": 1.8, "centre_eV": -6.75, "lower_mark_eV": -6.9, "upper_mark_eV": -6.2}, "Sn 5p": {"electrons_per_atom": 4.4, "centre_eV": -1.42, "lower_mark_eV": -2.1, "upper_mark_eV": -0.7}}, "states_at_the_fermi_level_per_eV_per_atom": 0.37, "mean_states_per_eV_per_atom_in_ranges_from_the_fermi_level": {"−1.5 to 0 eV": 0.83, "−0.3 to 0 eV": 0.53, "0 to 0.3 eV": 0.63, "0 to 1.5 eV": 1.27}, "shares_at_the_fermi_level_percent": {"Ba 5d": 73, "Sn 5p": 5, "Sn 5s": 1, "the rest": 21}, "states_at_the_fermi_level_per_eV_per_atom_of_its_element": {"Ba 5d": 0.37, "Zn 3d": 0.003, "Sn 5s": 0.014, "Sn 5p": 0.1}}, "ground_state": {"method": "r²SCAN", "program": "our DFT code", "energy_above_hull_meV_per_atom": 42, "magnetic_order": "antiferromagnetic"}, "notes_on_the_results": {"notes": ["Within 1.5 eV of the Fermi level the density of states, per eV and atom and averaged over about 0.1 eV, is highest (1.67) at +1.20 eV. Within 1.5 eV of the Fermi level it is lowest (0.36) at −0.05 eV."]}, "run_times": {"this_property": ["Our DFT code, r²SCAN single point with density of states, 4 runs (22 atoms, 90 k-points, 352-point k-mesh for the density of states, spin-polarised): 10 to 19 min each on 16 vCPUs (AMD EPYC), summing to 58 min.", "Of these, the runs added for the analysis of the shells (methods run: r²SCAN) used 8.0 vCPU-hours.", "Of these, the runs added for the analysis of the Fermi level (methods run: r²SCAN) used 7.5 vCPU-hours.", "A calculation may also rest on runs that weren't added for it."]}}